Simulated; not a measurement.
{"formula": "HgTe", "space_group": "F-43m", "property": "dilute substitutional solute", "of": {"solute": "Sn"}, "method": {"name": "r²SCAN+rVV10 supercell, relaxed in a fixed cell and corrected for its strain", "program": "dft", "known_error": "In pure non-magnetic metals, plain r²SCAN missed 22 measured heats of solution by 0.13 eV on average and up to 0.5, 32 changes of volume by 0.6 Å³ and up to 3.8, with transition metals' the worst, and 18 bindings with a vacancy by 0.07 eV and up to 0.2, and all three heats at saturation were 0.3 to 0.7 eV too high; no compound was checked."}, "notes": ["One atom of Sn took the place of one of Hg or Te in a supercell of 54 atoms that repeats every 13.8 Å, and the atoms were relaxed in the fixed cell. Each of two unlike sites was calculated.", "No site between the atoms was calculated. Each relaxation kept its starting symmetry, so a lower form with less would have been missed. Zero-point motion and the entropy of vibrations are left out.", "The values leave out spin–orbit coupling."], "caution": "Some of these results are doubtful; see the notes after them.", "structure": {"cell": {"a": 6.526}, "sites": [["Hg", "4a", 0, 0, 0], ["Te", "4c", 0.25, 0.25, 0.25]], "relaxed_in": "r²SCAN+rVV10", "starting_structure": "a measured one from the Crystallography Open Database"}, "values": {"heat_of_solution_from_its_element_eV": null, "heat_of_solution_at_saturation_eV": null, "change_of_volume_Å3_per_solute_atom": null}, "ground_state": {"method": "r²SCAN+rVV10", "program": "dft", "energy_above_hull_meV_per_atom": 0, "magnetic_order": "none"}, "notes_on_the_results": {"notes": ["With the Sn on Hg, a check fails. The electrons or holes that it frees crowd the bands of so small a supercell, which can make its energy far too high. So the numbers below are only as calculated, and none counts as a value.", "Its heat of solution on Hg is 0.52 eV, counted from grey Sn (space group Fd-3m). That is for the growth of the host that favours the solute most, with a chemical potential, counted from the element at 0 K, of −0.32 eV for Hg, in equilibrium with elemental Te. It would be 1.25 eV on Te, in the growth that favours each. At saturation the heat on Hg is 1.08 eV, with chemical potentials, counted from the elements at 0 K, of −0.24 eV for Sn and 0.00 eV for Hg, in equilibrium with solid SnTe from the Materials Project. The higher that is, the less dissolves. r²SCAN+rVV10 puts grey tin about 0.1 eV too low beside the metal, which raises a heat that is counted from it.", "Relaxing moves the nearest atoms: 4 Te by 0.16 Å outwards on average. By the cell's stress and the host's bulk modulus, each atom of Sn would swell the crystal by 20.5 Å³, or 59% of a mean atom's volume. For the fixed cell's strain, 0.02 eV has been taken off its energy there. No moment was put on the solute.", "Only the neutral solute was calculated. The host's bands only touch or overlap slightly, so the real crystal may have a gap, and a charged solute may then cost less.", "The remaining notes are on the crystal's structure and ground state.", "The ground state's bands, in r²SCAN+rVV10, touch or overlap only slightly, and that functional can close a real gap."]}, "run_times": {"this_property": ["Choice of a supercell: 4 s on 16 vCPUs (AMD EPYC).", "r²SCAN+rVV10 single point, 3 runs (2 atoms, 15×15×15 k-mesh): 7 to 9 s each on 4 vCPUs (AMD EPYC), summing to 23 s.", "r²SCAN+rVV10 single point, 2 runs (54 atoms, 5×5×5 k-mesh): 1.7 to 1.8 min each on 16 vCPUs (AMD EPYC).", "r²SCAN+rVV10 relaxation in a fixed cell, 4 runs (54 atoms, 2×2×2 k-mesh): from 25 s (3 steps) to 35 s (5 steps) on 16 vCPUs (AMD EPYC), summing to 2.0 min.", "Together these used 91 vCPU-minutes.", "Its runs, timed or not, include those on the perfect crystal, but not any shared ones behind its elements' energies and its competing phases."]}}